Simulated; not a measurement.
{"formula": "BaYMnSe4", "space_group": "P-1", "property": "altermagnetism and spin splitting", "method": {"name": "r²SCAN+rVV10", "program": "dft", "known_error": "Its classing of a given order agreed with a second analysis for all 137 antiferromagnets in our tests, so it is as sure as the calculated order and structure."}, "notes": ["The remaining notes are on the crystal's structure and ground state.", "Without a U, the gap in r²SCAN+rVV10 of a compound with moments on an open d shell can be several times too narrow.", "r²SCAN+rVV10 can choose the wrong magnetic order, or give one to a crystal that really has none."], "values": {"is_altermagnet": false, "largest_spin_moment_within_a_sphere_μB": 3.89}, "structure": {"cell": {"a": 6.173, "b": 7.076, "c": 8.938, "alpha": 107.71, "beta": 90.03, "gamma": 91.77}, "sites": [["Ba", "2i", 0.2494, 0.2446, 0.4418], ["Y", "2i", 0.2299, 0.2415, 0.9378], ["Mn", "2i", 0.2611, 0.744, 0.8227], ["Se", "2i", 0.0126, 0.521, 0.2226], ["Se", "2i", 0.243, 0.9414, 0.0953], ["Se", "2i", 0.2523, 0.9326, 0.6363], ["Se", "2i", 0.4869, 0.5215, 0.2168]], "relaxed_in": "r²SCAN+rVV10", "starting_structure": "a calculated one from the Alexandria database"}, "ground_state": {"method": "r²SCAN+rVV10", "program": "dft", "energy_above_hull_meV_per_atom": 89, "magnetic_order": "antiferromagnetic"}, "notes_on_the_results": {"notes": ["In the calculated order, spins are parallel out to 4.92 Å, and opposed in all of the Mn–Mn pairs at 5.23 Å and in all at 6.17 Å. The real crystal's pattern can be another.", "It isn't an altermagnet, since a translation takes one spin's atoms to the other's, which makes the two spins' bands the same at every k-point. None of the orders that were searched is one.", "The remaining notes are on the crystal's structure and ground state.", "The crystal's relaxation began in space group P2_1/m with 14 atoms in the primitive cell, and didn't keep that symmetry."]}}